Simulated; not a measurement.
{"formula": "LiCrGeO4", "space_group": "Imma", "property": "magnetic ordering temperature, exchange couplings and magnons", "method": {"name": "r²SCAN+U (U = 1 eV on Cr) fit to collinear orders' energies, with a classical Monte Carlo", "program": "The DFT code and UppASD 6.0.2", "known_error": "On oxides and fluorides with a U it was mostly too low, and came within a quarter of the measured ordering temperature for 7 of 9 in our first test but only 1 of 11 in a second, where it gave 0.1 to 2 times the measured one, and it was far too high for a ferromagnetic iodide."}, "notes": ["These values belong to the calculated collinear order, which may well not be the real one, and another order would have others.", "The couplings are from the energies of collinear orders, with the relaxed crystal held. 15 runs were made, in cells of up to 28 atoms. The k-meshes have 32 to 64 points.", "The model leaves out anisotropy, which can hold a collinear order against a small gain.", "The Curie–Weiss temperature is much rougher than an ordering temperature, and can have the wrong sign where couplings compete.", "A coupling's neighbours are the number of such pairs that an atom of its first site has, on average.", "With the same couplings, quantum spins S would have mean-field and Curie–Weiss temperatures (S + 1)/S times as large as these classical ones.", "With a U the couplings and magnons may still be too strong. Classical spins order too low, which can hide that in the temperature.", "The remaining notes are on the crystal's structure and ground state.", "In our tests on oxides, the gap in r²SCAN with a U missed measured ones by 0.5 eV on average, and was about as often too wide as too narrow.", "r²SCAN+U can choose the wrong magnetic order, or give one to a crystal that really has none."], "caution": "Some of these results are doubtful; see the notes after them.", "values": {"neel_temperature_K": null, "mean_field_temperature_K": null, "curie_weiss_temperature_K": -77, "model_keeps_the_order": false, "magnon_bandwidth_meV": null, "mean_spins_with_what_they_induce_μB": {"Cr": 3.0}, "chief_couplings": [{"pair": "Cr–Cr", "distance_Å": 2.92, "neighbours": 2, "spins": "opposed", "J_meV": -5.86}, {"pair": "Cr–Cr", "distance_Å": 5.03, "neighbours": 4, "spins": "opposed", "J_meV": -0.97}, {"pair": "Cr–Cr", "distance_Å": 5.76, "neighbours": 2, "spins": "parallel", "J_meV": -0.1}, {"pair": "Cr–Cr", "distance_Å": 5.82, "neighbours": 4, "spins": "parallel", "J_meV": -0.88}, {"pair": "Cr–Cr", "distance_Å": 5.82, "neighbours": 4, "spins": "parallel", "J_meV": -0.02}, {"pair": "Cr–Cr", "distance_Å": 5.84, "neighbours": 2, "spins": "parallel", "J_meV": -0.32}, {"pair": "Cr–Cr", "distance_Å": 6.45, "neighbours": 4, "spins": "opposed", "J_meV": 0.01}]}, "structure": {"cell": {"a": 5.756, "b": 5.838, "c": 8.253}, "sites": [["Li", "4e", 0, 0.25, 0.6182], ["Cr", "4a", 0, 0, 0], ["Ge", "4c", 0.25, 0.25, 0.25], ["O", "8h", 0, 0.0295, 0.242], ["O", "8i", 0.2321, 0.25, 0.0231]], "relaxed_in": "r²SCAN+U (U = 1 eV on Cr)", "starting_structure": "a calculated one, made by putting other elements into a structure from the Materials Project or the Crystallography Open Database and relaxing it with the learned potential PET-OMat"}, "ground_state": {"method": "r²SCAN+U", "program": "dft", "energy_above_hull_meV_per_atom": 0, "magnetic_order": "antiferromagnetic"}, "notes_on_the_results": {"notes": ["They are fitted to E = −Σ J e·e over pairs of unit vectors, so a positive J favours parallel spins. There are 7 couplings, out to 6.5 Å, which take in those of longer bonds. The fit misses the energies by 0.01 meV per spin, where those energies span 16 meV per spin.", "All of one atom's couplings add up to: Cr +11.1 meV. In such a sum each counts as positive where it favours this order. In the model, parallel spins lie 16 meV per spin above this order, with the structure held.", "Cooled in UppASD, the model ends in a spiral or canted state, 0.13 meV per spin below this order. That gain is 2.3% of the cooled state's energy. In that state the Cr–Cr pairs at 5.03 Å that are opposed in this order have a mean cosine of −0.31, and the Cr–Cr pairs at 5.82 Å that are parallel in this order have a mean cosine of +0.31.", "In a classical Monte Carlo (UppASD) the cooled state orders at 7.1 K, against 44 K in mean field. Since that state isn't the collinear order that was calculated, neither of its temperatures is given as a value. In one direction its order has next to no stiffness, since its layers or chains are hardly coupled or since couplings cancel, and a lone layer or chain of such spins never quite orders. So the Monte Carlo's figure is only an estimate: the temperature at which the order spreads across the finite sample that was simulated, or across one of its layers. Whether and where the real crystal orders would depend on its anisotropy and on quantum fluctuations, which are left out."]}, "run_times": {"this_property": ["r²SCAN+U single point, 14 runs (spin-polarised): from 20 s (14 atoms, 4×4×4 k-mesh) to 58 s (28 atoms, 32 k-points) on 4 vCPUs (Intel Xeon), summing to 8.8 min.", "r²SCAN+U single point (28 atoms, 32 k-points, spin-polarised): 23 s on 16 vCPUs (Intel Xeon).", "UppASD, classical Heisenberg Monte Carlo temperature scan with the model's ground state (2 spins and 22 couplings per cell, supercells of some thousands of spins): 38 s on 16 vCPUs (AMD EPYC).", "Together these used 52 vCPU-minutes."]}}